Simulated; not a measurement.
{"stack_from_the_bottom_up": "Si-terminated CoSi2(111) | about 3 C atoms per nm² | Si-terminated CoSi2(111)", "subject": "The electrical resistance and the adhesion of a join that holds foreign atoms, such as an etch, a precursor or the air leaves, as at the floor of a via in a chip's wiring.", "series": ["Conductors on both sides of about 3 C atoms per nm² (what changes is the conductor)", "C between two crystals of Si-terminated CoSi2(111) (what changes is its amount)", "About 3 foreign atoms per nm² between two crystals of Si-terminated CoSi2(111) (what changes is their element)"], "method": {"structure": "Plane-wave PAW r²SCAN in our DFT code, at 0 K, with a smooth cutoff centred on 510 eV and no spin–orbit coupling. The slab has 122 atoms and 61 Å², with vacuum beyond it and a dipole correction. Its crystals share one plane lattice, at which each bulk was relaxed along the normal. Each lead's outer planes keep that bulk's spacing, and the upper ones move as one block. The rest was relaxed with 14 k-points in the plane and 0.2 eV of Gaussian smearing, without spin.", "search": "The learned potentials PET-MAD-XS and PET-MAD proposed forms, in 1,395 relaxations and short anneals. Those varied each crystal's translation and twin, the foreign atoms' places, those of a compound's unlike atoms, and the number of each lead's atoms at its face (by whole formula units), which come from or go to its bulk. The first, independent searches ended 0.00, 0.06, 0.07 and 0.09 J/m² over PET-MAD's lowest, and others went on from their forms, so a lower one may well exist. r²SCAN relaxed 6 forms, and the lowest that kept both leads' crystals whole is given. The faces, their orientation and the repeat were chosen, and the foreign atoms were kept at the join and from forming a gas's molecules, so their loss wasn't tried.", "resistance": "Landauer transmission at zero bias between two semi-infinite perfect crystals, from plane-wave PAW DFT in our DFT code, in r²SCAN, PBEsol and LAK (the meta-GGA of Lebeda, Aschebrock and Kümmel), all on one structure. The junction's potential comes from a slab of 212 atoms, with about 15 Å or more of each crystal, k-points that span 38 Å or more, a Gaussian smearing of 0.1 eV and no search for lower electronic states. Each crystal's potential comes from a bulk run of its own. The plane waves fade out smoothly around 510 eV in r²SCAN, 390 eV in PBEsol and 570 eV in LAK. The conductance per area, G, is averaged over the electrons' energies at 300 K, with the atoms at rest, and is summed over 82 inequivalent k-points in r²SCAN, on a fixed mesh of 16×10. With G₁ and G₂ the perfect crystals' ballistic conductances, the specific resistance is 1/G − (1/G₁ + 1/G₂)/2, a formula that takes the arriving electrons' directions to be randomised. 1 fΩ m² is 10⁻¹⁵ Ω m².", "adhesion": "The work of separation is the least that was found for a cut at the join, with the foreign atoms free to take any place on either face, so a fast crack may need more. The leads' atoms only relax after each such move, though that can rebuild a face. None comes from or goes to the bulk on parting, so the faces keep any vacancies of the join. The potentials relaxed 690 partings, and r²SCAN their best 6. Those came from two independent searches, whose works agreed within 0.01 J/m². They tried other places for the foreign atoms only in cuts that ran among them or within about a plane of the nearest, though then from any depth, and only relaxed the other cuts. Each half keeps the stack's plane lattice, and was shaken and relaxed by r²SCAN, with no other search for reconstructions. The energies are single points with 28 k-points and 0.15 eV of smearing, extrapolated to none, each with a search for lower electronic states, which tries other magnetic orders in r²SCAN only. PBEsol and RPBE use r²SCAN's structures, scaled evenly to their own mean volume of the two leads."}, "checks_and_errors": {"resistance": "This method missed its lab check. On sharp joins of 27 pairs of elemental metals, the main method differed from the resistances measured in cold, mostly sputtered multilayers by a factor of 1.8 on average, with 16 too high, and several off by over threefold. A magnet counted by a quarter of the sum of its two spins' resistances. Without the 4 pairs that mix most in those samples the mean factor was 1.6. Where two pairs' measurements differ by over 75%, it ordered them rightly 83% of the time. Through a layer of h-BN it was many orders of magnitude under the one measurement, whose transferred sheet may not have been in clean contact. We found no usable measurement for a conducting liner, a residue or a compound's join. As a second code, SIESTA with TBtrans repeated 88 of our smaller junctions in PBEsol, on the same structures and by the same formula. Of those, 53 had a liner or residue, and 81 were drawn at random. It gave no result on 2 more. It hadn't finished 2 more. Our DFT code's whole resistance differed from SIESTA's by a median 1.9%, and by at most 17%.", "adhesion": "Works of adhesion missed our lab check, on 12 similar pairs, nearly all with Cu. Clean cells at 0 K differed from the measurements, most of which were made hot, by 99% of their size on average (10 too high).", "our_tests_of_these_stacks": "In 12 stacks, longer leads with refined k-points moved the resistance by under 4%, but by 9% through graphene. In eight, denser k-points moved the work by under 1%. The structure is far less sure. Nearly tied forms have differed twofold in resistance. In ten such joins a repeat of 1.6 to 2 times the area, with nearly the same amount, changed the resistance by a median 11% and by up to 33%. It changed the work by a median 11% and by up to 43%, except that the weakest join's doubled. Those changes include any misses of the searches. In 12 drawn at random, a search of twice the effort from another seed ended over 0.01 J/m² lower twice and higher twice, by up to 0.09 J/m² (about 4% of a typical work). ", "limits": "A join with foreign atoms is in the lowest form that was found with the conductors' faces free to rearrange, and not as a process would leave it. Leads of one conductor are aligned or twinned, so their clean join has no ordinary grain boundary and little or no resistance, whereas two conductors' has its own. The repeat is too small for wide islands. Semilocal functionals can make an oxide or a halide conduct too well."}, "layers_in_r²SCAN": {"lower CoSi2": {"crystal": "fluorite", "surface_cells": 5, "principal_strains_in_the_plane_percent": [0.0, 0.0], "strain_along_the_normal_percent": 0.0}, "C": {"atoms": {"C": 2}, "atoms_per_nm2": 3.3, "range_of_their_heights_A": 0.83}, "upper CoSi2": {"crystal": "fluorite", "surface_cells": 5, "principal_strains_in_the_plane_percent": [0.0, 0.0], "strain_along_the_normal_percent": 0.0, "least_angle_between_its_closest_rows_and_those_of_the_crystal_below_deg": 0, "orientation": "the lower lead's"}, "the_conductor's_atoms_at_the_join_beyond_two_perfect_faces": 0}, "resistance": {"by_method": {"r²SCAN": {"specific_resistance_fOhm_m2": 1.17, "conductance_per_fOhm_m2": 0.4208, "perfect_crystal's_ballistic_conductance_per_fOhm_m2": 0.828, "percent_of_channels_reflected": 49.2, "change_in_the_resistance_on_every_other_k_point_percent": 0.3}, "PBEsol": {"specific_resistance_fOhm_m2": 1.16, "conductance_per_fOhm_m2": 0.4238, "perfect_crystal's_ballistic_conductance_per_fOhm_m2": 0.836, "percent_of_channels_reflected": 49.3, "change_in_the_resistance_on_every_other_k_point_percent": 1.3}, "LAK": {"specific_resistance_fOhm_m2": 1.17, "conductance_per_fOhm_m2": 0.4186, "perfect_crystal's_ballistic_conductance_per_fOhm_m2": 0.821, "percent_of_channels_reflected": 49.0, "change_in_the_resistance_on_every_other_k_point_percent": -0.5}}, "range_across_methods_as_percent_of_their_mean": 0.6, "what_it_adds_to_a_via_of_10_by_10_nm_in_r²SCAN_ohm": 11.7}, "adhesion": {"the weakest cut": {"work_of_separation_J_m2": {"r²SCAN": 3.26, "PBEsol": 3.35, "RPBE": 2.53}, "C_atoms_on_each_half": {"lower": 2, "upper": 0}, "outer_layers_of_each_relaxed_half_ending_at_its_face": {"lower": "5 Co / 5 Si / 1 Co / 10 Si + 4 Co + 2 C (over 1.7 Å)", "upper": "5 Co / 5 Si / 5 Si / 5 Co / 5 Si"}, "work_functions_of_the_parted_faces_in_r²SCAN_eV": {"lower half": 4.71, "upper half": 5.27}}}, "other_low_forms": [{"r²SCAN_energy_over_the_given_form_J_m2": 0.067, "r²SCAN_specific_resistance_fOhm_m2": 1.15}, {"r²SCAN_energy_over_the_given_form_J_m2": 0.088, "r²SCAN_specific_resistance_fOhm_m2": 0.923}], "with_copper_for_comparison": {"Cu(111) | about 3 C atoms per nm² | Cu(111)": {"specific_resistance_fOhm_m2": {"r²SCAN": 0.305, "PBEsol": 0.303, "LAK": 0.311}, "work_of_separation_J_m2": {"r²SCAN": 2.79, "PBEsol": 2.99, "RPBE": 1.94}}}, "bonds_and_charges_in_r²SCAN": {"C": {"its_atoms": {"C": {"atoms": 2, "mean_bader_charge_e": -2.09}}, "their_neighbours": {"C-C": {"shortest_A": 1.48, "within_1.82_A": {"for_each_atom": 1.0, "mean_A": 1.48}}, "C-Si": {"shortest_A": 1.98, "within_2.24_A": {"for_each_atom": 4.0, "mean_A": 2.02}}, "C-Co": {"shortest_A": 3.32}}, "the_leads'_atoms_within_its_range_of_heights": {"Co": {"atoms": 4, "mean_bader_charge_e": -1.13}}, "the_leads'_atoms_that_it_touches_beyond_that_range": {"Si": {"atoms": 8, "mean_bader_charge_e": 1.0}}}, "the leads' deeper relaxed planes": {"lower CoSi2": {"Si": {"atoms": 15, "mean_bader_charge_e": 0.57}, "Co": {"atoms": 5, "mean_bader_charge_e": -1.17}}, "upper CoSi2": {"Si": {"atoms": 11, "mean_bader_charge_e": 0.57}, "Co": {"atoms": 5, "mean_bader_charge_e": -1.19}}}, "net_bader_charge_e_per_nm2": {"C": -6.8}}, "notes": ["From the bottom up, the repeat's layers of atoms around the C are 5 Si / 5 Co / 5 Si / 1 Co / 10 Si + 4 Co + 2 C (over 1.8 Å) / 5 Si / 5 Co / 5 Si, with 0.8, 0.7, 0.8, 1.6, 2.3, 0.7 and 0.8 Å between their mean heights. Those foreign atoms have 1 bond to each other. The plane there that the fewest bonds between the leads' atoms cross has 102% as many as in the lower crystal, counting a bond as fading from 2.37 to 2.65 Å."], "structure": {"about": "The relaxed slab. Its first 30 atoms and its next 30 are perfect crystal, which the lower and the upper lead continue.", "cell_A": [[6.5102, 0.0, 0.0], [-3.2551, 9.3966, 0.0], [0.0, 0.0, 37.0]], "atoms_A": [["Si", 2.17, 7.517, 11.103], ["Si", 5.425, 1.879, 11.103], ["Si", -1.085, 5.638, 11.103], ["Si", 2.17, 0.0, 11.103], ["Si", 2.17, 3.759, 11.103], ["Co", 1.085, 5.638, 10.336], ["Co", 4.34, 0.0, 10.336], ["Co", 4.34, 3.759, 10.336], ["Co", -2.17, 7.517, 10.336], ["Co", 1.085, 1.879, 10.336], ["Si", 3.255, 5.638, 9.569], ["Si", 0.0, 0.0, 9.569], ["Si", 0.0, 3.759, 9.569], ["Si", 0.0, 7.517, 9.569], ["Si", 3.255, 1.879, 9.569], ["Si", 4.34, 0.0, 8.034], ["Si", 4.34, 3.759, 8.034], ["Si", -2.17, 7.517, 8.034], ["Si", 1.085, 1.879, 8.034], ["Si", 1.085, 5.638, 8.034], ["Co", 0.0, 7.517, 7.267], ["Co", 3.255, 1.879, 7.267], ["Co", 3.255, 5.638, 7.267], ["Co", 0.0, 0.0, 7.267], ["Co", 0.0, 3.759, 7.267], ["Si", 2.17, 7.517, 6.5], ["Si", 5.425, 1.879, 6.5], ["Si", -1.085, 5.638, 6.5], ["Si", 2.17, 0.0, 6.5], ["Si", 2.17, 3.759, 6.5], ["Si", 5.324, 2.068, 24.968], ["Si", -1.186, 5.827, 24.968], ["Si", 2.069, 0.189, 24.968], ["Si", 2.069, 3.948, 24.968], ["Si", 2.069, 7.706, 24.968], ["Co", 3.154, 2.068, 25.735], ["Co", 3.154, 5.827, 25.735], ["Co", 6.409, 0.189, 25.735], ["Co", -0.101, 3.948, 25.735], ["Co", -0.101, 7.706, 25.735], ["Si", 4.239, 3.948, 26.502], ["Si", -2.271, 7.706, 26.502], ["Si", 0.984, 2.068, 26.502], ["Si", 0.984, 5.827, 26.502], ["Si", 4.239, 0.189, 26.502], ["Si", 6.409, 0.189, 28.037], ["Si", -0.101, 3.948, 28.037], ["Si", -0.101, 7.706, 28.037], ["Si", 3.154, 2.068, 28.037], ["Si", 3.154, 5.827, 28.037], ["Co", 4.239, 0.189, 28.804], ["Co", 4.239, 3.948, 28.804], ["Co", -2.271, 7.706, 28.804], ["Co", 0.984, 2.068, 28.804], ["Co", 0.984, 5.827, 28.804], ["Si", 5.324, 2.068, 29.571], ["Si", -1.186, 5.827, 29.571], ["Si", 2.069, 0.189, 29.571], ["Si", 2.069, 3.948, 29.571], ["Si", 2.069, 7.706, 29.571], ["Si", 4.309, 3.876, 17.18], ["Si", -2.233, 7.56, 17.263], ["Si", 1.189, 1.897, 17.207], ["Si", 1.11, 5.59, 17.156], ["Si", 1.023, 9.338, 17.248], ["Co", 3.335, 1.909, 16.509], ["Co", 3.246, 5.694, 16.418], ["Co", 6.469, 0.084, 16.536], ["Co", -0.01, 3.701, 16.483], ["Co", -0.023, 7.455, 16.613], ["Si", 5.426, 1.89, 15.579], ["Si", -1.088, 5.626, 15.687], ["Si", 2.171, -0.004, 15.745], ["Si", 2.181, 3.761, 15.684], ["Si", 2.152, 7.572, 15.713], ["Si", 3.256, 5.652, 14.127], ["Si", -0.006, 0.009, 14.178], ["Si", -0.001, 3.763, 14.146], ["Si", -0.005, 7.516, 14.221], ["Si", 3.26, 1.883, 14.167], ["Co", 2.168, 3.757, 13.41], ["Co", 2.157, 7.537, 13.429], ["Co", 5.428, 1.881, 13.362], ["Co", -1.075, 5.653, 13.411], ["Co", 2.17, -0.003, 13.453], ["Si", 4.339, 3.771, 12.634], ["Si", -2.173, 7.528, 12.642], ["Si", 1.096, 1.872, 12.635], ["Si", 1.092, 5.654, 12.64], ["Si", 4.327, 0.002, 12.638], ["Si", 3.301, 5.661, 18.7], ["Si", 6.474, -0.005, 18.83], ["Si", 0.088, 3.86, 18.74], ["Si", -0.153, 7.686, 18.881], ["Si", 3.135, 1.999, 18.81], ["Co", 5.393, 1.916, 18.022], ["Co", 4.264, 0.189, 19.552], ["Co", 4.471, 3.856, 19.512], ["Co", -2.352, 7.532, 19.618], ["Co", 0.983, 1.95, 19.53], ["Si", 2.052, 7.755, 20.448], ["Si", 5.386, 1.98, 20.463], ["Si", -1.189, 5.781, 20.421], ["Si", 2.069, 0.084, 20.359], ["Si", 2.209, 3.781, 20.282], ["Si", 4.271, 3.919, 21.894], ["Si", -2.279, 7.684, 21.942], ["Si", 0.988, 2.033, 21.884], ["Si", 0.947, 5.882, 21.978], ["Si", 4.238, 0.188, 21.909], ["Co", 2.051, 3.984, 22.517], ["Co", 2.062, 7.723, 22.696], ["Co", 5.331, 2.064, 22.687], ["Co", -1.212, 5.802, 22.675], ["Co", 2.082, 0.176, 22.641], ["Si", 3.136, 5.821, 23.439], ["Si", 6.427, 0.193, 23.444], ["Si", -0.09, 3.935, 23.435], ["Si", -0.122, 7.7, 23.444], ["Si", 3.134, 2.092, 23.421], ["C", 1.416, 5.26, 19.165], ["C", 0.76, 6.292, 19.993]]}, "run_times": ["r²SCAN relaxation of a bulk crystal, in our DFT code (3 atoms): 5 s on 8 vCPUs (AMD EPYC).", "r²SCAN relaxation of the bulk crystals on their common plane lattice, in our DFT code (3 atoms): 11 s on 8 vCPUs (AMD EPYC).", "search for the stack's forms with the learned potentials PET-MAD-XS and PET-MAD, 7 runs (122 atoms): 1,139 to 2,022 s each on 16 vCPUs (AMD EPYC, Intel Xeon).", "r²SCAN relaxation of the stack, in our DFT code, 6 runs (122 atoms): 181 to 884 s each on 16 vCPUs (AMD EPYC, Intel Xeon, Intel Xeon 6975P-C, Intel Xeon Platinum 8488C).", "r²SCAN single point, in our DFT code, 2 runs (122 atoms): 51 to 61 s each on one H100.", "r²SCAN single point, in our DFT code (122 atoms): 1,912 s on 32 vCPUs (Intel Xeon).", "search for the weakest cut with the learned potentials PET-MAD-XS and PET-MAD, 2 runs (122 atoms): 207 to 393 s each on 16 vCPUs (Intel Xeon).", "r²SCAN relaxation of one of the parted halves, in our DFT code, 12 runs (45 to 77 atoms): 34 to 258 s each on 16 vCPUs (AMD EPYC, Intel Xeon).", "r²SCAN single point, in our DFT code, 2 runs (45 to 77 atoms): 471 to 674 s each on 16 vCPUs (AMD EPYC, Intel Xeon).", "PBEsol relaxation of a bulk crystal, in our DFT code (3 atoms): 8 s on 8 vCPUs (AMD EPYC).", "PBEsol single point, in our DFT code, 2 runs (45 to 77 atoms): 139 to 398 s each on 16 vCPUs (AMD EPYC).", "RPBE relaxation of a bulk crystal, in our DFT code (3 atoms): 11 s on 8 vCPUs (AMD EPYC).", "RPBE single point, in our DFT code, 2 runs (45 to 77 atoms): 287 to 325 s each on 16 vCPUs (AMD EPYC).", "PBEsol single point, in our DFT code (122 atoms): 34 s on one H100.", "RPBE single point, in our DFT code (122 atoms): 36 s on one H100.", "r²SCAN transmission in our DFT code, 3 runs (212 atoms): 65 to 79 s each on one H100.", "PBEsol transmission in our DFT code (212 atoms): 52 s on one H100.", "LAK transmission in our DFT code (212 atoms): 77 s on one H100."]}